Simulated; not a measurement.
{"formula": "Fr2SeO3", "space_group": "P-3m1", "property": "spin–orbit splittings at the band edges", "method": {"name": "r²SCAN with spin–orbit coupling", "program": "dft", "known_error": "In our tests on 11 semiconductors with no atom heavier than tellurium, r²SCAN's split-off energies were typically 5% under the measured ones (in Carrier and Wei, arXiv:cond-mat/0403409), while its gaps are usually too narrow, and its spin splittings have had only one test against measurement (Sakano et al., arXiv:1205.3005)."}, "notes": ["The bands, and so the gap, were made self-consistent with spin–orbit coupling, with no atom moved.", "The crystal has an inversion, which with time reversal keeps every level twofold, so no band's spins are split.", "The remaining notes are on the crystal's structure and ground state.", "Nearly all the compounds of Fr from which the hull is built are copies of like elements' compounds, so a missing competing phase is likelier than usual.", "The gap in r²SCAN+rVV10 is typically 20 to 30% too narrow, by our tests."], "values": {"r²SCAN_gap_without_the_coupling_eV": 4.48, "r²SCAN_gap_with_the_coupling_eV": 4.45, "valence_top_at": "L", "conduction_bottom_at": "K", "valence_spin_splitting_meV": 0, "valence_spin_splitting_coefficient_α_eV_Å": 0, "conduction_spin_splitting_meV": 0, "conduction_spin_splitting_coefficient_α_eV_Å": 0}, "structure": {"cell": {"a": 6.684, "c": 7.971}, "sites": [["Fr", "1a", 0, 0, 0], ["Fr", "1b", 0, 0, 0.5], ["Fr", "2d", "1/3", "2/3", 0.1569], ["O", "6i", 0.2008, 0.7992, 0.7701], ["Se", "2d", "1/3", "2/3", 0.6793]], "relaxed_in": "r²SCAN+rVV10", "starting_structure": "a guess, made by putting other elements into another crystal's structure, with its cell estimated from like compounds, by learned potentials and a fit to DFT's volumes"}, "ground_state": {"method": "r²SCAN+rVV10", "program": "dft", "energy_above_hull_meV_per_atom": 0, "magnetic_order": "none"}, "notes_on_the_results": {"notes": ["Without the coupling, neither edge is a threefold level that lies clear of the other bands, so no split-off energy is given."]}, "run_times": {"this_property": ["r²SCAN single point, 2 runs (12 atoms): 18 s (36 k-points) and 32 s (144 k-points) on 4 vCPUs (Intel Xeon).", "r²SCAN single point with band energies, 2 runs (12 atoms, 36 k-points): 38 s (bands at 31 k-points) and 52 s (bands at 40 k-points) on 4 vCPUs (Intel Xeon).", "r²SCAN+SOC single point with band energies (12 atoms, 36 k-points, with a search for the band edges over many further k-points): 2.2 min on 16 vCPUs (AMD EPYC).", "Together these used 44 vCPU-minutes."]}}